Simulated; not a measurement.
{"formula": "Sc3CuAu2", "space_group": "P4/mmm", "property": "plasma frequency and Fermi velocity", "method": {"name": "r²SCAN", "program": "The DFT code and BoltzTraP2 26.3.1", "known_error": "In our tests on 28 metals, its plasma frequencies missed the measured ones by 13% in the median and were mostly too high, most of all in the magnets Fe and FeSn, at 1.7 and 2.6 times the measured."}, "notes": ["BoltzTraP2 interpolated the bands from 459 irreducible k-points. The sums over the Fermi surface are at 300 K, without spin–orbit coupling. The plasma frequency is Drude's, unscreened. All electrons are taken to have one mean free path λ, which isn't calculated. Correlations that make electrons heavier are left out."], "values": {"plasma_frequency_eV": 5.26, "rms_fermi_velocity_1e5_m_per_s": 5.76, "resistivity_times_mean_free_path_1e-16_ohm_m2": 10.7, "lowest_plasma_frequency_eV": 4.76, "highest_plasma_frequency_eV": 5.49, "resistivity_times_mean_free_path_along_best_axis_1e-16_ohm_m2": 9.42, "resistivity_times_mean_free_path_along_worst_axis_1e-16_ohm_m2": 14.8}, "structure": {"cell": {"a": 3.34, "c": 10}, "sites": [["Sc", "1a", 0, 0, 0], ["Sc", "2g", 0, 0, 0.3433], ["Cu", "1d", 0.5, 0.5, 0.5], ["Au", "2h", 0.5, 0.5, 0.1718]], "relaxed_in": "r²SCAN", "starting_structure": "a calculated one from the Alexandria database"}, "ground_state": {"method": "r²SCAN", "program": "dft", "energy_above_hull_meV_per_atom": 10, "magnetic_order": "none"}, "notes_on_the_results": {"notes": ["The plasma frequency is 5.49 eV in the ab plane and 4.76 along c, with a root mean square of 5.26. On their own k-mesh, these sums have 0.59 states per eV and atom at the Fermi level.", "The resistivity times λ is 9.42 × 10⁻¹⁶ Ω m² in the ab plane and 14.8 along c, with a harmonic mean of 10.7."]}, "run_times": {"this_property": ["r²SCAN single point with band energies, 2 runs (6 atoms, 392 k-points): 13 s (bands at 84 k-points) and 17 s (bands at 180 k-points) on 4 vCPUs (AMD EPYC).", "r²SCAN single point with band energies, 3 runs (6 atoms, 392 k-points): from 9 s (bands at 459 k-points) to 11 s (bands at 320 k-points) on 16 vCPUs (AMD EPYC), summing to 29 s.", "BoltzTraP2, band interpolation and Boltzmann transport, 3 runs (6 atoms, 6 bands): from 11 s (180 irreducible k-points) to 14 s (459 irreducible k-points) on 4 vCPUs (AMD EPYC), summing to 37 s.", "Together these used 12 vCPU-minutes."]}}